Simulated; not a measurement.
{"formula": "LiCl", "space_group": "Fm-3m", "property": "a calculation that gave no result", "of": "relaxed structure and ground state", "method": {"name": "AM05", "program": "VASP 6.6.1", "in_general": "The crystal is relaxed with density functional theory in VASP, a plane-wave PAW code, using AM05, a GGA functional, with spin. DFT starts from a learned potential's guess (PET-MAD or PET-OMat) where that lies near the starting structure, and from the starting structure too where the guess goes far. A few collinear magnetic orders are tried wherever a moment survives, and the relaxation keeps the starting symmetry unless such an order lowers it. All this is at 0 K, for perfectly ordered crystals, without zero-point energy, spin–orbit coupling, a Hubbard U or long-range dispersion forces. VASP gives the energies, forces and stresses, and our own optimiser moves the atoms and the cell, with the stress corrected for the finite cutoff."}, "notes": ["Its times may leave out other runs that it had begun."], "structure": {"relaxed_in": null, "starting_structure": "a measured one from the Crystallography Open Database", "before_relaxation": {"space_group": "Fm-3m", "cell": {"a": 5.143}, "sites": [["Li", "4a", 0, 0, 0], ["Cl", "4b", 0.5, 0.5, 0.5]]}}, "notes_on_the_results": {"notes": ["Elemental Cl couldn't be calculated in AM05, for the formation energy, and our set-up then gave none of the crystal's values."]}, "run_times": {"this_calculation": ["VASP, AM05 single point, 2 runs (2 atoms): 5 s (5×5×5 k-mesh, spin-polarised, light settings) and 6 s (8×8×8 k-mesh) on 16 vCPUs (AMD EPYC).", "The learned potential PET-OMat, finite-difference Hessian to precondition DFT's relaxation (2 atoms): 8 s on 4 vCPUs (AMD EPYC).", "VASP, AM05 relaxation (2 atoms, 5×5×5 k-mesh, 3 steps): 11 s on 16 vCPUs (AMD EPYC).", "VASP, AM05 single point with band energies (2 atoms, 7×7×7 k-mesh, bands at 81 k-points): 11 s on 16 vCPUs (AMD EPYC).", "Together these used 9.3 vCPU-minutes."]}}